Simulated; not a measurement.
{"formula": "Pb3Fe2(PO4)4", "space_group": "P2_1/c", "property": "effective masses", "method": {"name": "r²SCAN+U without spin–orbit coupling or phonons, as the bare bands' conductivity masses, averaged over each edge's carriers at 300 K", "program": "The DFT code and BoltzTraP2 26.3.1"}, "notes": ["A carrier's mass is the harmonic mean over directions.", "The distance to the next band is the least at one k-point, among the states within 0.1 eV of the edge.", "Spin–orbit coupling on its heavy atoms can change the masses markedly.", "The moments are held in their order, which a real crystal may have lost at 300 K. Another order, even of nearly the same energy, can halve or double a heavy mass.", "Values are capped at 50 mₑ. A heavier mass is only rough, and the interpolation's noise can make it far too light.", "These masses can depend strongly on the U, and with the same U two codes differed by a quarter in one of our tests. Real carriers in such a crystal may hop as small polarons, which are left out.", "Coordinates of k are in the reciprocal axes of the conventional cell.", "The remaining notes are on the crystal's structure and ground state.", "In our tests on oxides, the gap in r²SCAN with a U missed measured ones by 0.5 eV on average, and was about as often too wide as too narrow.", "r²SCAN+U can choose the wrong magnetic order, or give one to a crystal that really has none."], "caution": "Some of these results are doubtful; see the notes after them.", "structure": {"cell": {"a": 9.033, "b": 9.1, "c": 9.358, "beta": 116.87}, "sites": [["Pb", "2a", 0, 0, 0], ["Pb", "4e", 0.3011, 0.208, 0.5326], ["Fe", "4e", 0.2462, 0.6327, 0.2428], ["P", "4e", 0.0191, 0.6375, 0.8437], ["P", "4e", 0.4258, 0.5886, 0.6394], ["O", "4e", 0.0789, 0.0034, 0.756], ["O", "4e", 0.0911, 0.7062, 0.7367], ["O", "4e", 0.0984, 0.2537, 0.1325], ["O", "4e", 0.1575, 0.5893, 0.0063], ["O", "4e", 0.3133, 0.0422, 0.1257], ["O", "4e", 0.389, 0.0469, 0.758], ["O", "4e", 0.3955, 0.6477, 0.4765], ["O", "4e", 0.4053, 0.7146, 0.7399]], "relaxed_in": "r²SCAN+U (U = 2.5 eV on Fe)", "starting_structure": "a measured one from the Crystallography Open Database"}, "values": {"electron_mass_mₑ": "over 50", "electron_masses_by_direction_mₑ": {"along c": 29, "normal to the bc plane": "over 50", "along b": "over 50"}, "electron_density_of_states_mass_mₑ": 19, "effective_density_of_conduction_states_at_300_K_per_cm3": 2e+21, "conduction_bottom_at": "zone-boundary point k = (0.5, 0.5, 0)", "distance_to_the_next_conduction_band_of_its_spin_eV": 0.0, "hole_mass_mₑ": 7.2, "hole_masses_by_direction_mₑ": {"along b": 5.5, "at 11° from the normal to the ab plane": 6.1, "at 11° from a": 14}, "hole_density_of_states_mass_mₑ": 7.5, "effective_density_of_valence_states_at_300_K_per_cm3": 5.1e+20, "valence_top_at": "near k = (0, 0.33, 0)", "distance_to_the_next_valence_band_of_its_spin_eV": 0.0}, "ground_state": {"method": "r²SCAN+U", "program": "dft", "energy_above_hull_meV_per_atom": 0, "magnetic_order": "antiferromagnetic"}, "notes_on_the_results": {"notes": ["Electrons, whose edge lies at the zone-boundary point k = (0.5, 0.5, 0): 28.6 mₑ along c, 93 normal to the bc plane and 550 along b, with a harmonic mean of 63. Their density-of-states mass, with all bands and valleys, is 18.6 mₑ. At the edge's own wavevector, the next band of its spin lies 0.04 eV higher. Among the states within 0.1 eV of the edge, that vertical distance falls to zero.", "A check of the slopes at some points suggests that the interpolation makes the electrons about 8% too heavy."], "on_the_method": {"known_error": "We have no test on magnets or on bands as narrow as its electrons' and holes', whose masses depend strongly on the functional and the U, and whose real carriers often hop as small polarons."}}, "run_times": {"this_property": ["r²SCAN+U single point with band energies, 8 runs (50 atoms, 60 k-points, spin-polarised): from 71 s (bands at 2 k-points) to 6.6 min (bands at 160 k-points) on 16 vCPUs, summing to 37 min.", "BoltzTraP2, band interpolation and Boltzmann transport (50 atoms, 28 bands, 305 irreducible k-points): 6 s on 4 vCPUs (Intel Xeon).", "Together these used 9.9 vCPU-hours."]}}